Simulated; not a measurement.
{"formula": "Cs2AgBiBr6", "space_group": "Fm-3m", "property": "the optical frequencies, with the atoms that move in each", "method": {"name": "lattice dynamics at Γ, starting from the crystal as relaxed in vdW-DF2", "program": "VASP 6.6.1", "run_in": "vdW-DF2", "as_run": ["VASP calculated the vibrations at Γ from displacements in vdW-DF2, for the relaxed crystal."], "in_general": "The harmonic frequencies at the zone centre of the primitive cell are calculated in the ground state's own method and magnetic order, for a metal or an insulator. They leave out the longitudinal shift, anharmonicity and the rest of the zone, so they can't show that a crystal is stable. Against 15 or more crystals' measurements, r²SCAN's and HSE06's highest frequency was typically 2 or 3% off, more if soft. Our DFT code gives the force constants, or VASP the forces on displaced atoms, from which our own scripts take them. The scripts impose the crystal's symmetry and the acoustic sum rule, and find the modes.", "caveats": ["An imaginary frequency means that in vdW-DF2 the crystal would distort along that vibration."]}, "notes": ["VASP calculated the vibrations at Γ from displacements in vdW-DF2, for the relaxed crystal."], "caution": "Some of these results are doubtful; see the notes after them.", "values": {"lowest_optical_vibration_at_Γ_in_cm⁻¹": -25, "highest_vibration_at_Γ_without_the_longitudinal_shift_in_cm⁻¹": 161}, "structure": {"cell": {"a": 11.686}, "sites": [["Cs", "8c", 0.25, 0.25, 0.25], ["Ag", "4a", 0, 0, 0], ["Bi", "4b", 0.5, 0.5, 0.5], ["Br", "24e", 0.2488, 0, 0]], "relaxed_in": "vdW-DF2", "starting_structure": "a calculated one from the Materials Project"}, "notes_on_the_results": {"notes": ["Optical vibrations at Γ in cm⁻¹, each with the element that has the largest share of its kinetic energy: 25i (×3, 100% Br), 33 (×3, 100% Cs), 33 (×3, 73% Cs), 36 (×3, 100% Br), 45 (×3, 62% Br), 63 (×3, 100% Br), 90 (×3, 55% Ag), 120 (×2, 100% Br), 128 (×3, 71% Br), 161 (100% Br). In a polar crystal these are the transverse frequencies.", "An imaginary frequency means that in vdW-DF2 the crystal would distort along that vibration. Moving the atoms along the vibration at 25i cm⁻¹ would lower the space group to I4/m, R-3 or C2/m, or further, depending on how its components are combined.", "With an imaginary vibration, no element's frequency in step with its copies is given, nor the root mean square of all."]}, "run_times": {"this_calculation": ["VASP, vdW-DF2 forces in one displaced cell for Γ phonons, 6 runs (10 atoms, 4×4×4 k-mesh): 2.4 to 3.8 min each on 16 vCPUs, summing to 18 min."]}}